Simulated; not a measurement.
{"material": "RbAu4In6", "space_group": "P-6m2 (187)", "method": "Plane-wave PAW DFT in our DFT code, on a perfect, fully ordered crystal, which may really be disordered, or stable only at another pressure or temperature. The main method, r²SCAN, relaxed it at 0 K within its space group, and searched its primitive cell for a lower electronic or magnetic state. Its Fermi surface is in r²SCAN, PBEsol, LAK (the meta-GGA of Lebeda, Aschebrock and Kümmel), HSE06 and r²SCAN with spin–orbit coupling, all from that structure and any moments, with no further search. Spin–orbit coupling is left out unless it's named. The interpolated bands were cut into sheets at a row of energies, for a thermal mean at 295 K, and Chambers's formula was summed over the electrons' semiclassical orbits on them, without magnetic breakdown. Except in any section on phonons, the scattering isn't calculated. Every state is assumed to have either the same mean free path λ or the same relaxation time, whose size then cancels from the weak-field Hall coefficient. In r²SCAN, PBEsol, LAK, HSE06 and r²SCAN with spin–orbit coupling the sheets are the program's coarser ones, since the run with the usual ones failed. The Hall tensors for assumed scattering in r²SCAN, PBEsol, LAK, HSE06 and r²SCAN with spin–orbit coupling, at 295 K, and any bands' parts of them, come instead from further runs, in which our own code summed the weak-field limit of Chambers's formula over the sheets' triangles, with no orbits. Those sheets were cut at the usual accuracy, though in r²SCAN, PBEsol, LAK, HSE06 and r²SCAN with spin–orbit coupling without the program's optional refinement.", "definitions": "The Hall tensor R is that of E = (R B) × J, and is negative for electrons. Its mean is a third of its trace. The Hall density is 1/|eR|, from that mean, and counts the carriers only for a single round pocket. ρλ is the resistivity times an equal path, and its mean is that of the mean conductivity. The Hall mobility is the size of the mean R over the mean resistivity, so in an anisotropic metal it mixes directions. It's left out where the anisotropy is extreme, or puts it above the mobility for every choice of axes. The ballistic conductance is per area of the named plane. x lies along a, y in the plane of a and b, and z at right angles to both.", "tests": "Our tests, as shares of a Hall tensor's largest component (or of 0.5e-10 m³/C, if that is more), for assumed scattering: in the main method, finer meshes and sheets moved about 4,000 metals' tensors at 0 K by a median 0.3%, about one in 100 by over 10%, and the worst by 56%. Our own sum over the triangles stands in for the orbits where the usual sheets failed, where ρλ differs over tenfold between directions, or where the tensors at 0 and 295 K lie very far apart. In PBEsol, VASP with BoltzTraP2 repeated 131 cells of up to 8 atoms within a median 2.5% for equal paths and 5% for equal times, though a tenth were over about 20% off, and the worst 73%. The finer settings moved the mean transverse magnetoresistance at 100 T nm by a median 0.3% of itself and up to 20%, where it's over 0.001%. HSE06's k-mesh is twice as coarse as the others', and neither it nor the phonons' meshes were tested.", "lab_check": "Our Hall coefficients missed their lab check, which was fixed beforehand for equal paths. In 15 nonmagnetic compounds at room temperature, two of them silicides and none an aluminide, the main method's differed from the measured ones by a median 59%, with one sign wrong, and 5 of 14 elements' signs were wrong too. For equal times the compounds' differed by 57%, with no sign wrong. With the phonons' own scattering they differed by 39%, with no sign wrong, in the 14 that gave a value. Most of the measurements are of films or were read off figures, and three doubtful ones were left out. Other studies of three of our worst misses, which we looked for only afterwards, differ from those used by up to tenfold and lie nearer to ours, so these figures may overstate our errors up to twofold.", "with_the_phonons'_scattering": "Its phonons weren't calculated, so its stability is unchecked too.", "Hall_coefficient_at_295_K_for_assumed_scattering_1e-10_m3_C": {"r²SCAN": {"equal_mean_free_paths": {"field along a": 1.8, "field along c": 7.6, "mean": 3.73}, "equal_relaxation_times": {"field along a": 1.39, "field along c": 6.12, "mean": 2.97}}, "PBEsol": {"equal_mean_free_paths": {"field along a": 1.36, "field along c": 7.85, "mean": 3.52}, "equal_relaxation_times": {"field along a": 0.967, "field along c": 6.33, "mean": 2.75}}, "LAK": {"equal_mean_free_paths": {"field along a": 2.32, "field along c": 6.3, "mean": 3.65}, "equal_relaxation_times": {"field along a": 2.53, "field along c": 5.27, "mean": 3.45}}, "HSE06": {"equal_mean_free_paths": {"field along a": 1.74, "field along c": 8.27, "mean": 3.91}, "equal_relaxation_times": {"field along a": 1.5, "field along c": 6.38, "mean": 3.12}}, "r²SCAN with spin–orbit coupling": {"equal_mean_free_paths": {"field along a": 1.92, "field along c": 6.48, "mean": 3.44}, "equal_relaxation_times": {"field along a": 1.9, "field along c": 6.2, "mean": 3.34}}}, "its_mean_for_equal_paths": {"sign": "All 5 methods with a value have it positive, though they share that assumption.", "range_across_methods_1e-10_m3_C": 0.47, "as_percent_of_their_mean_size": 13.0}, "from_that_mean": {"r²SCAN": {"sign": "as of holes", "Hall_density_1e22_per_cm3": 1.67, "Hall_density_per_atom": 0.394, "Hall_mobility_for_each_nm_of_path_cm2_V_s": 2.14}, "PBEsol": {"sign": "as of holes", "Hall_density_1e22_per_cm3": 1.77, "Hall_density_per_atom": 0.418, "Hall_mobility_for_each_nm_of_path_cm2_V_s": 2.01}, "LAK": {"sign": "as of holes", "Hall_density_1e22_per_cm3": 1.71, "Hall_density_per_atom": 0.403, "Hall_mobility_for_each_nm_of_path_cm2_V_s": 2.06}, "HSE06": {"sign": "as of holes", "Hall_density_1e22_per_cm3": 1.59, "Hall_density_per_atom": 0.376, "Hall_mobility_for_each_nm_of_path_cm2_V_s": 2.24}, "r²SCAN with spin–orbit coupling": {"sign": "as of holes", "Hall_density_1e22_per_cm3": 1.81, "Hall_density_per_atom": 0.428, "Hall_mobility_for_each_nm_of_path_cm2_V_s": 1.84}}, "by_band_in_r²SCAN_for_equal_paths": {"about": "The bands near the Fermi level, upwards in energy, but for those with next to no part. Two that a screw axis sticks together on a face of the zone count as one.", "bands": [{"percent_of_the_conductivity": 3.9, "part_of_the_mean_Hall_coefficient_1e-10_m3_C": 0.871}, {"percent_of_the_conductivity": 7.2, "part_of_the_mean_Hall_coefficient_1e-10_m3_C": 1.13}, {"percent_of_the_conductivity": 36.6, "part_of_the_mean_Hall_coefficient_1e-10_m3_C": 3.65}, {"percent_of_the_conductivity": 26.9, "part_of_the_mean_Hall_coefficient_1e-10_m3_C": 1.28}, {"percent_of_the_conductivity": 24.8, "part_of_the_mean_Hall_coefficient_1e-10_m3_C": -1.95}, {"percent_of_the_conductivity": 0.6, "part_of_the_mean_Hall_coefficient_1e-10_m3_C": -1.24}]}, "magnetoresistance": {"about": "The rise of the resistivity in a field, in % and to no finer than 0.001, for equal paths. It depends only on the field times the path. A mean is over fields and currents along x, y and z. These values have no lab check.", "transverse_mean": {"r²SCAN": {"100 T nm": 3.8, "1000 T nm": 82.0}, "PBEsol": {"100 T nm": 4.0, "1000 T nm": 83.0}, "LAK": {"100 T nm": 3.7, "1000 T nm": 81.0}, "HSE06": {"100 T nm": 4.0, "1000 T nm": 83.0}, "r²SCAN with spin–orbit coupling": {"100 T nm": 3.8, "1000 T nm": 81.0}}, "longitudinal_mean": {"r²SCAN": {"100 T nm": 1.4, "1000 T nm": 22.0}, "PBEsol": {"100 T nm": 1.5, "1000 T nm": 23.0}, "LAK": {"100 T nm": 1.4, "1000 T nm": 22.0}, "HSE06": {"100 T nm": 1.5, "1000 T nm": 23.0}, "r²SCAN with spin–orbit coupling": {"100 T nm": 1.6, "1000 T nm": 24.0}}, "in_r²SCAN_at_100_T_nm": {"field along x": {"current along x": 1.9, "current along y": 4.8, "current along z": 3.1}, "field along y": {"current along x": 4.8, "current along y": 1.8, "current along z": 3.1}, "field along z": {"current along x": 3.5, "current along y": 3.5, "current along z": 0.44}}}, "Fermi_surface": {"r²SCAN": {"rho_lambda_1e-16_ohm_m2": {"along a": 22.1, "along c": 12.4, "mean": 17.5}, "mean_speed_1e5_m_s": 9.49, "ballistic_conductance_1e15_S_m2": {"(0001)": 0.523, "(10-10)": 0.361, "(11-20)": 0.366, "(10-11)": 0.492}}, "PBEsol": {"rho_lambda_1e-16_ohm_m2": {"along a": 21.8, "along c": 12.6, "mean": 17.6}, "mean_speed_1e5_m_s": 9.04, "ballistic_conductance_1e15_S_m2": {"(0001)": 0.513, "(10-10)": 0.363, "(11-20)": 0.367, "(10-11)": 0.486}}, "LAK": {"rho_lambda_1e-16_ohm_m2": {"along a": 22.3, "along c": 12.6, "mean": 17.7}, "mean_speed_1e5_m_s": 9.49, "ballistic_conductance_1e15_S_m2": {"(0001)": 0.515, "(10-10)": 0.357, "(11-20)": 0.362, "(10-11)": 0.484}}, "HSE06": {"rho_lambda_1e-16_ohm_m2": {"along a": 22.0, "along c": 12.5, "mean": 17.5}, "mean_speed_1e5_m_s": 10.5, "ballistic_conductance_1e15_S_m2": {"(0001)": 0.518, "(10-10)": 0.361, "(11-20)": 0.367, "(10-11)": 0.49}}, "r²SCAN with spin–orbit coupling": {"rho_lambda_1e-16_ohm_m2": {"along a": 23.8, "along c": 13.0, "mean": 18.7}, "mean_speed_1e5_m_s": 8.98, "ballistic_conductance_1e15_S_m2": {"(0001)": 0.497, "(10-10)": 0.338, "(11-20)": 0.342, "(10-11)": 0.463}}}, "at_0_K": {"Hall_coefficient_1e-10_m3_C": {"r²SCAN": {"equal_mean_free_paths": {"field along a": 2.59, "field along c": 7.1, "mean": 4.09}, "equal_relaxation_times": {"field along a": 1.6, "field along c": 5.45, "mean": 2.88}}}, "largest_change_of_a_component_with_finer_meshes_and_sheets_in_r²SCAN": {"equal_mean_free_paths": {"1e-10_m3_C": 0.048, "percent_of_the_largest_component": 0.7}, "equal_relaxation_times": {"1e-10_m3_C": 0.021, "percent_of_the_largest_component": 0.4}}}, "copper_calculated_likewise": {"Hall_coefficient_at_295_K_1e-10_m3_C": {"with_the_phonons'_scattering": {"r²SCAN": -0.399, "PBEsol": -0.389, "RPBE": -0.477}, "equal_mean_free_paths": {"r²SCAN": -0.357, "PBEsol": -0.358, "LAK": -0.35, "HSE06": -0.375}, "equal_relaxation_times": {"r²SCAN": -0.452, "PBEsol": -0.453, "LAK": -0.444, "HSE06": -0.472}}, "transverse_magnetoresistance_at_100_T_nm_percent": {"r²SCAN": 0.027, "PBEsol": 0.027, "LAK": 0.027, "HSE06": 0.028}}, "structure_in_r²SCAN": {"conventional_cell": {"lengths_A": [8.1554, 8.1554, 4.5071], "angles_deg": [90.0, 90.0, 120.0]}, "primitive_vectors_A": [[8.1554, 0.0, 0.0], [-4.0777, 7.0628, 0.0], [0.0, 0.0, 4.5071]], "fractional_sites": [["Rb", 0.0, 0.0, 0.0], ["Au", 0.3333, 0.6667, 0.0], ["Au", 0.7949, 0.2051, 0.5], ["Au", 0.7949, 0.5897, 0.5], ["Au", 0.4103, 0.2051, 0.5], ["In", 0.5349, 0.4651, 0.0], ["In", 0.5349, 0.0699, 0.0], ["In", 0.9301, 0.4651, 0.0], ["In", 0.1974, 0.8026, 0.5], ["In", 0.1974, 0.3949, 0.5], ["In", 0.6051, 0.8026, 0.5]]}, "run_times": ["r²SCAN relaxation of the crystal, with a search for lower electronic states, in our DFT code (11 atoms): 156 s on 32 vCPUs (Intel Xeon).", "r²SCAN Fermi sheets at 295 K, with their orbits in a magnetic field, in our DFT code, in which at least one calculation stopped for want of memory: 138 s on 16 vCPUs (Intel Xeon).", "r²SCAN Fermi sheets at 295 K, with their orbits in a magnetic field, in our DFT code (11 atoms): 177 s on 16 vCPUs (AMD EPYC 9755).", "r²SCAN Fermi sheets at 0 K, with their orbits in a magnetic field, in our DFT code, 2 runs (11 atoms): 34 to 241 s each on 16 vCPUs (AMD EPYC, Intel Xeon).", "PBEsol Fermi sheets at 295 K, with their orbits in a magnetic field, in our DFT code, in which at least one calculation stopped for want of memory: 72 s on 16 vCPUs (Intel Xeon).", "PBEsol Fermi sheets at 295 K, with their orbits in a magnetic field, in our DFT code (11 atoms): 47 s on 16 vCPUs (AMD EPYC).", "LAK Fermi sheets at 295 K, with their orbits in a magnetic field, in our DFT code, in which at least one calculation stopped for want of memory: 76 s on 16 vCPUs (Intel Xeon).", "LAK Fermi sheets at 295 K, with their orbits in a magnetic field, in our DFT code (11 atoms): 113 s on 16 vCPUs (Intel Xeon).", "HSE06 Fermi sheets at 295 K, with their orbits in a magnetic field, in our DFT code, in which at least one calculation stopped for want of memory: 177 s on 16 vCPUs (Intel Xeon).", "HSE06 Fermi sheets at 295 K, with their orbits in a magnetic field, in our DFT code (11 atoms): 80 s on 16 vCPUs (Intel Xeon).", "r²SCAN with spin–orbit coupling Fermi sheets at 295 K, with their orbits in a magnetic field, in our DFT code, in which at least one calculation stopped for want of memory: 1,664 s on 16 vCPUs (Intel Xeon).", "r²SCAN with spin–orbit coupling Fermi sheets at 295 K, with their orbits in a magnetic field, in our DFT code (11 atoms): 707 s on 16 vCPUs (Intel Xeon).", "r²SCAN Fermi sheets at 295 K, for the sum over their triangles, in our DFT code (11 atoms): 124 s on 16 vCPUs (Intel Xeon).", "PBEsol Fermi sheets at 295 K, for the sum over their triangles, in our DFT code (11 atoms): 102 s on 16 vCPUs (AMD EPYC).", "LAK Fermi sheets at 295 K, for the sum over their triangles, in our DFT code (11 atoms): 98 s on 16 vCPUs (Intel Xeon).", "HSE06 Fermi sheets at 295 K, for the sum over their triangles, in our DFT code (11 atoms): 116 s on 16 vCPUs (AMD EPYC).", "r²SCAN with spin–orbit coupling Fermi sheets at 295 K, for the sum over their triangles, in our DFT code, in which at least one calculation stopped for want of memory: 239 s on 16 vCPUs (AMD EPYC).", "r²SCAN with spin–orbit coupling Fermi sheets at 295 K, for the sum over their triangles, in our DFT code (11 atoms): 274 s on 32 vCPUs (Intel Xeon)."]}